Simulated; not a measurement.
{"formula": "Rb4RhSbCl12", "space_group": "P4/mmm", "property": "refractive index and optical absorption", "method": {"name": "r²SCAN+rVV10 by independent particles, moved to HSE06's gap, without excitons, local fields, phonons or spin–orbit coupling", "program": "dft"}, "notes": ["The onsets share the error of HSE06's gap. In our tests on 13 compounds of Ru, Rh or Os without moments, to which it gave under 2.3 eV, HSE06's gap was always wider than the measured one, by 0.35 eV on average."], "caution": "Some of these results are doubtful; see the notes after them.", "values": {"refractive_index_at_long_wavelengths": 1.91, "electronic_permittivity": 3.66, "refractive_index_at_589_nm": 1.68, "refractive_index_at_589_nm_by_polarisation": {"across c": 1.7, "along c": 1.63}, "birefringence_at_long_wavelengths": 0.058, "birefringence_at_589_nm": 0.074, "abbe_number": null, "onset_of_direct_absorption_at_1_per_μm_eV": 1.4, "onset_above_band_gap_eV": 0.22, "onset_of_direct_absorption_at_10_per_μm_eV": 4.67, "direct_absorption_at_589_nm_per_μm": 0, "efficiency_of_an_ideal_solar_cell_0.5_μm_thick_by_direct_absorption_percent": 19.4}, "structure": {"cell": {"a": 6.994, "c": 9.917}, "sites": [["Rb", "4i", 0, 0.5, 0.2229], ["Rh", "1a", 0, 0, 0], ["Sb", "1d", 0.5, 0.5, 0.5], ["Cl", "2g", 0, 0, 0.2381], ["Cl", "2h", 0.5, 0.5, 0.2585], ["Cl", "4j", 0.2383, 0.2383, 0], ["Cl", "4k", 0.258, 0.258, 0.5]], "relaxed_in": "r²SCAN+rVV10", "starting_structure": "a calculated one from the Materials Project"}, "ground_state": {"method": "r²SCAN+rVV10", "program": "dft", "energy_above_hull_meV_per_atom": 0, "magnetic_order": "none"}, "notes_on_the_results": {"notes": ["The shift to HSE06's gap, of 1.08 eV, is probably set by d or f levels. It would then be false for the other transitions, and this spectrum far from the real one.", "Every transition is moved up by 1.08 eV, which makes the least direct gap 1.37 eV, as in HSE06. The band gap in HSE06 is 1.18 eV, and without phonons nothing is absorbed between the two. The calculated cell is nearly 4 copies of a smaller one, whose bands it folds together, so the least direct gap here may be an indirect gap of that smaller cell.", "The transition across r²SCAN+rVV10's least direct gap, at Γ in this cell's folded zone, is forbidden or nearly so: its Kane energy 2|p|²/m is under 0.01 eV. No transition at that point up to 3.0 eV higher has a mean Kane energy of 1 eV.", "Up to 8 eV, the mean ε₂, smoothed by 0.1 eV, has 5 peaks, of which the lowest in energy and the most prominent are 1.5 at 1.8 eV, 3.6 at 5.0 eV, 3.0 at 6.5 eV and 3.4 at 7.7 eV.", "The mean index rises by 0.2734 from 656 to 486 nm, for an Abbe number of 2.5, which doesn't count, since the crystal absorbs at or near those wavelengths.", "Sunlight (AM1.5G) offers 41.0 mA/cm² above the band gap of 1.18 eV, of which a film 500 nm thick on a mirror, with no reflection at its front, absorbs 24.2 by direct transitions. With only the radiative loss of a perfect absorber with that gap, a film's efficiency would be 19.4%. That is as uncertain as the absorption near the edge.", "The shift exceeds the gap that it corrects, so the strength of the absorption near the edge is uncertain. If p, d or f levels of Sb form a band edge, spin–orbit coupling mixes them, which can brighten a weak or forbidden transition, though not one that parity forbids.", "The remaining notes are on the crystal's structure and ground state.", "In r²SCAN+rVV10, a gap as narrow as this crystal's is often half the real one, or less."], "on_the_method": {"known_error": "In our test on pyrite, in which so large a shift was set by d levels, this method put the edge of absorption over 1 eV too high."}}, "run_times": {"this_property": ["HSE06 single point (18 atoms, 32 k-points): 35 s on 16 vCPUs (Intel Xeon).", "r²SCAN+rVV10 single point with independent-particle optics (18 atoms, 64 k-points, 168 bands, k·p interpolation between the k-points): 1.9 min on 4 vCPUs (Intel Xeon).", "r²SCAN+rVV10 single point with independent-particle optics (18 atoms, 64 k-points, 1 k-point for the optics, 29 empty bands): 59 s on 4 vCPUs (Intel Xeon).", "Together these used 21 vCPU-minutes."]}}